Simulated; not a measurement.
{"formula": "In3BiTe", "space_group": "P2_1/m", "property": "surface energy and work function", "of": {"face": "(0 0 1)", "termination": "In, with Te at 1.43 Å beneath it as cut"}, "method": {"name": "r²SCAN+rVV10 on a slab", "program": "dft", "known_error": "In our r²SCAN tests, work functions were 0.2 eV too low on average and up to 0.7 (37 faces of 16 crystals), and five elements' mean surface energies within 21% of measurement; compounds' are untested."}, "notes": ["The surface stress is rough: in our test on one face of a metal, it went from 0.8 to 1.9 N/m with the mesh and the thickness.", "The cut breaks 11.7 In–Te (3.24 Å) and 5.8 In–Bi (3.58 Å) bonds per nm², for the two new faces together.", "The slab is bare and stoichiometric. A learned potential (PET-OMat) chose its cut and starting positions, from which r²SCAN+rVV10 relaxed it, with its middle held. A reconstruction may have been missed, and no other thickness was tried.", "The values leave out spin–orbit coupling."], "caution": "Some of these results are doubtful; see the notes after them.", "values": {"surface_energy_J_per_m2": 0.37, "work_function_eV": 4.21, "tensile_surface_stress_averaged_over_directions_N_per_m": 0.0, "outer_atoms_move_out_from_slab_middle_A": {"In": -0.39}}, "structure": {"cell": {"a": 7.322, "b": 4.682, "c": 9.878, "beta": 109.85}, "sites": [["In", "2e", 0.0026, 0.25, 0.3947], ["In", "2e", 0.6281, 0.25, 0.6151], ["In", "2e", 0.7003, 0.25, 0.9808], ["Bi", "2e", 0.5499, 0.25, 0.29], ["Te", "2e", 0.0253, 0.25, 0.8273]], "relaxed_in": "r²SCAN+rVV10", "starting_structure": "a calculated one from the Alexandria database", "slab": {"atoms": 20, "thickness_A": 18.6, "surface_cell": {"a": 4.68, "b": 7.32, "gamma": 90.0}}}, "ground_state": {"method": "r²SCAN+rVV10", "program": "dft", "energy_above_hull_meV_per_atom": 81, "magnetic_order": "none"}, "notes_on_the_results": {"notes": ["The slab has a gap of 0.18 eV, at whose middle the Fermi level is taken.", "The atoms of so soft a crystal can stay where the learned potential left them, with forces under the limit, so the outer atoms' moves are unsure.", "Another cut of this face gives 0.37 J/m².", "The remaining notes are on the crystal's structure and ground state.", "The ground state's bands, in r²SCAN+rVV10, touch or overlap only slightly, and that functional can close a real gap."]}, "run_times": {"this_property": ["The learned potential PET-OMat, first guess at the structure, which DFT may not use (10 atoms): 9 s on 4 vCPUs (Intel Xeon).", "The learned potential PET-OMat, screening and relaxations of candidate slabs, 3 runs (at most 128 atoms): from 34 s (1 face) to 4.3 min (13 faces) on 16 vCPUs, summing to 5.6 min.", "r²SCAN+rVV10 relaxation in a fixed cell, 6 runs (cell with vacuum): from 40 s (20 atoms, 40 k-points, 6 steps) to 2.7 min (40 atoms, 16 k-points, 10 steps) on 16 vCPUs (AMD EPYC), summing to 7.3 min.", "r²SCAN+rVV10 single point, 9 runs: from 23 s (10 atoms, 720 k-points) to 98 s (40 atoms, 36 k-points, cell with vacuum) on 16 vCPUs (AMD EPYC), summing to 6.9 min.", "r²SCAN+rVV10 single point with band energies, 3 runs (20 atoms, cell with vacuum): from 45 s (72 k-points, bands at 18 k-points) to 57 s (96 k-points, bands at 22 k-points) on 16 vCPUs (AMD EPYC), summing to 2.5 min.", "r²SCAN+rVV10 single point (10 atoms, 720 k-points): 2.4 min on 4 vCPUs (Intel Xeon Platinum 8488C).", "Together these used 6.1 vCPU-hours.", "These runs were for 6 cuts of its faces together."]}}